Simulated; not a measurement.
{"material": "amorphous SiO₂/largely crystalline HfO₂ with an oxide layer of 75% Ta and 25% Pm", "family": "dipole layers between amorphous silica and largely crystalline hafnia", "design": {"dopant": "Pm", "codopant": "Ta", "share": 75}, "added_cations_1e14_per_cm2": {"Pm": 1.81, "Ta": 5.44}, "method": "Learned potentials made this structure. NEP89 quenched the two films, and PET-MAD relaxed them, and then, with every mass set to 25 u, melted the middle of the stack at 5000 K, held it at 3200 K for 4.5 ps, cooled it to 1400 K in 9 ps and then to 100 K, and relaxed it. r²SCAN in our DFT code at 500 eV (PAW, Γ point, dipole correction) then relaxed it for up to 12 steps, towards 0.12 eV/Å. Atoms tagged 0 stayed where the potentials put them, and those tagged 2 moved as one body. The undoped stacks' and crystalline oxides' values were calculated beforehand in our DFT code, with the same PAW files. A threshold shift is the vacuum step of a blank, which is the same stack with a layer of HfO₂, less this stack's. The learned potential is poor for open 4f shells, so it melted La in place of Pm, and only the DFT relaxation tells the two apart. There Pm is trivalent, with its 4f electrons held in the core, so their levels are left out of the gap.", "check_against_measurements": "This method missed its check: for six elements, differences between mean shifts were 0.32 V off, where 0.25 was allowed and predicting no change gives 0.44. That supports a large change's direction, and not its size. The other quantities are unchecked. No measured shift was compared for Pm.", "limits": "There is no silicon channel, gate metal or fixed charge, and the layer was put at the interface by hand. The potentials have no explicit long-range electrostatics. PET-MAD's energies favour large dipoles more than r²SCAN's do, so it probably exaggerates differences between layers. The slab's free faces can set its gap. The melt's height is fixed by an assumed volume for each oxide, which the added thickness mostly repeats.", "note": "This is one small glass. Its step scatters from glass to glass by 0.6 to 1.2 V, depending on the layer, so only the mean of many is a prediction. A state's shares are as our DFT code divides it among the atoms, and another division would give other shares.", "caution": "Some of these results are doubtful; see the notes after them.", "zero_of_the_shifts": "The blank only adds HfO₂ to HfO₂, which should shift nothing, yet its vacuum step lies 0.26 ± 0.05 V from that of the stack with no layer, for an unknown cause. So the zero of these shifts is unsure by about that much, and those from the blank were mostly more negative than the measured ones. This layer's mean shift is negative from the blank and positive from the stack with no layer, so the calculation doesn't show which way it moves a threshold.", "threshold_shift_of_all_cells_V": {"mean": -0.23, "standard_error": 0.068, "cells": 128, "mean_from_the_stack_with_no_layer": 0.035}, "r2SCAN": {"vacuum_step_hafnia_less_silica_eV": -0.874, "slab_gap_eV": 3.751, "highest_filled_state_shares": {"O": 0.95, "Si": 0.02, "Hf": 0.0, "Ta": 0.0, "Pm": 0.03}, "lowest_empty_state_shares": {"O": 0.35, "Si": 0.0, "Hf": 0.03, "Ta": 0.61, "Pm": 0.01}, "threshold_shift_V": -0.092, "largest_force_left_eV_per_angstrom": 0.077, "dopants": {"Pm": {"effective_coordination_number": 4.75, "oxygen_bond_angstrom": 2.31, "share_of_its_oxygens_on_Si": 0.45, "share_of_its_oxygens_on_Hf": 0.27}, "Ta": {"effective_coordination_number": 4.68, "oxygen_bond_angstrom": 1.923, "share_of_its_oxygens_on_Si": 0.26, "share_of_its_oxygens_on_Hf": 0.43}}, "Si_O_Si_bridges": 44, "oxygens_on_one_Si": 8, "O_O_bonds": 0}, "HSE06_on_that_structure": {"vacuum_step_hafnia_less_silica_eV": -0.945, "slab_gap_eV": 4.837}, "structure_from_the_learned_potentials": {"cell_angstrom": [10.5, 10.5, 30.0], "elements": "O Si Si Si O O O Si O O O O O O O Si O O Si Si O O Si O O Si O O Si O Si O Si O Si O O O Si O O O O O Si Si O O O Si O O O O Si O O Si O O O O O Si O Si O Si Si Si O O O O Hf O O O Hf Hf O Hf O Hf Hf O O Hf O O O O Hf O O O O Hf Hf O O O Hf O O Hf O O O O Hf O Hf Hf O O Hf Hf Hf O O O O O O O O O Hf O O Hf Hf Hf Hf O O O O Hf O O O O Ta O Ta O O O O O O O O O O Pm O O Ta O O Ta O O O Pm Ta Ta", "tags": "00010101100101010011101101110001011110000001000010010101011110101100010112121211111222221212111212222222112122211212121121221211112122121122211111111111111111111111111111", "positions_angstrom": [[7.743, 0.365, 5.773], [9.655, 6.299, 8.391], [7.18, 1.645, 6.648], [8.426, 6.986, 11.165], [1.966, 5.513, 5.975], [2.409, 3.358, 9.853], [10.245, 7.582, 7.606], [2.521, 9.537, 10.586], [2.43, 0.672, 10.842], [6.762, 8.245, 5.578], [7.498, 1.3, 8.226], [0.709, 2.408, 11.446], [8.402, 5.485, 7.741], [6.243, 9.25, 12.452], [0.429, 5.288, 8.313], [7.921, 1.903, 13.328], [3.124, 0.401, 6.999], [3.268, 7.054, 7.737], [1.379, 8.194, 13.426], [5.386, 3.594, 12.71], [6.9, 6.85, 10.677], [9.973, 4.476, 6.021], [5.511, 6.176, 11.152], [4.877, 7.018, 12.379], [5.882, 6.712, 7.566], [9.862, 5.833, 13.442], [8.653, 8.5, 11.711], [7.305, 10.225, 10.309], [1.796, 0.036, 7.869], [5.55, 1.588, 6.448], [4.544, 6.226, 8.324], [1.661, 8.894, 11.9], [3.195, 3.532, 8.415], [9.378, 6.73, 9.9], [0.309, 3.042, 12.906], [9.264, 2.741, 13.081], [5.46, 0.963, 14.346], [1.057, 1.199, 8.763], [6.973, 10.341, 8.775], [4.412, 6.795, 5.439], [4.245, 4.676, 7.941], [9.366, 8.758, 5.587], [4.045, 2.17, 8.524], [5.675, 4.647, 11.494], [7.913, 9.271, 6.167], [8.308, 4.665, 6.344], [7.144, 5.593, 5.54], [2.264, 9.379, 8.914], [4.112, 2.713, 12.286], [2.872, 6.86, 6.159], [5.365, 10.351, 8.417], [4.518, 6.398, 9.9], [7.734, 9.245, 7.816], [4.04, 9.155, 11.018], [6.051, 6.814, 5.954], [1.242, 2.336, 14.083], [7.751, 3.126, 6.318], [7.62, 9.736, 11.811], [7.246, 7.197, 16.942], [2.519, 7.266, 14.105], [0.066, 7.286, 13.303], [1.903, 3.441, 7.403], [8.704, 5.88, 12.305], [0.908, 4.65, 6.88], [0.438, 4.655, 13.078], [4.779, 8.62, 12.39], [0.64, 10.018, 6.898], [0.274, 8.526, 6.407], [4.538, 0.976, 7.566], [1.619, 1.963, 10.163], [1.712, 7.989, 5.769], [8.206, 0.423, 12.713], [0.883, 5.739, 18.934], [2.181, 5.755, 22.74], [9.905, 2.253, 20.383], [10.154, 2.26, 22.533], [2.088, 3.837, 16.968], [2.182, 9.256, 22.743], [4.631, 2.272, 20.482], [4.722, 5.717, 20.415], [6.13, 2.225, 19.142], [9.975, 5.808, 20.384], [8.432, 9.241, 18.887], [3.648, 9.254, 24.14], [6.312, 0.512, 23.038], [7.427, 2.263, 22.741], [4.9, 5.761, 22.556], [6.312, 7.51, 23.039], [0.768, 4.027, 20.874], [4.943, 0.508, 24.513], [3.293, 2.221, 18.864], [7.758, 4.012, 24.557], [9.846, 9.236, 20.386], [6.038, 4.033, 20.899], [0.776, 2.32, 18.951], [7.425, 9.261, 22.743], [1.546, 0.584, 17.026], [3.648, 2.254, 24.14], [8.904, 2.26, 24.121], [10.197, 7.51, 24.488], [7.756, 0.513, 24.556], [10.153, 5.759, 22.533], [3.647, 5.755, 24.138], [4.899, 9.26, 22.557], [0.81, 7.571, 20.762], [2.098, 0.57, 19.2], [2.5, 7.504, 24.557], [8.753, 0.548, 20.613], [2.5, 4.005, 24.556], [4.943, 7.506, 24.514], [1.068, 0.505, 23.021], [8.825, 6.123, 18.66], [2.173, 7.424, 19.1], [1.068, 4.005, 23.018], [3.507, 0.547, 20.732], [2.499, 0.504, 24.561], [7.219, 3.916, 18.999], [8.904, 5.759, 24.121], [2.08, 4.014, 19.161], [3.516, 7.417, 20.626], [10.198, 4.006, 24.489], [8.738, 7.499, 20.692], [10.195, 0.509, 24.489], [4.943, 4.008, 24.515], [6.033, 7.468, 20.872], [4.9, 2.262, 22.557], [6.008, 0.435, 20.921], [3.099, 9.29, 19.024], [4.568, 9.244, 20.478], [10.002, 7.601, 16.579], [2.182, 2.254, 22.743], [7.256, 7.56, 19.168], [1.067, 7.506, 23.019], [8.904, 9.259, 24.121], [7.179, 0.375, 19.233], [7.427, 5.76, 22.742], [10.14, 2.608, 16.223], [8.778, 4.001, 20.278], [7.758, 7.509, 24.555], [6.312, 4.011, 23.039], [10.153, 9.26, 22.533], [3.498, 4.031, 20.638], [0.786, 0.442, 20.793], [8.566, 1.994, 18.5], [0.478, 9.128, 16.642], [9.522, 10.407, 16.374], [3.515, 8.333, 15.493], [5.916, 9.208, 18.978], [6.872, 0.575, 17.082], [4.687, 7.085, 15.924], [2.163, 8.023, 16.9], [9.176, 5.658, 14.89], [3.39, 5.729, 18.705], [7.808, 1.871, 14.949], [0.584, 9.211, 18.634], [5.439, 2.869, 16.723], [6.145, 5.675, 18.931], [4.387, 4.717, 16.13], [4.167, 9.955, 16.31], [3.336, 1.914, 15.526], [8.64, 1.523, 16.587], [4.03, 9.202, 13.693], [1.213, 9.32, 14.68], [5.206, 1.106, 16.103], [5.161, 4.339, 14.108], [6.72, 2.654, 12.626], [7.86, 4.329, 17.076], [3.286, 1.037, 13.296], [1.543, 2.274, 16.121], [8.603, 6.055, 16.71]]}, "structure_after_r2SCAN": {"cell_angstrom": [10.5, 10.5, 30.0], "elements": "O Si Si Si O O O Si O O O O O O O Si O O Si Si O O Si O O Si O O Si O Si O Si O Si O O O Si O O O O O Si Si O O O Si O O O O Si O O Si O O O O O Si O Si O Si Si Si O O O O Hf O O O Hf Hf O Hf O Hf Hf O O Hf O O O O Hf O O O O Hf Hf O O O Hf O O Hf O O O O Hf O Hf Hf O O Hf Hf Hf O O O O O O O O O Hf O O Hf Hf Hf Hf O O O O Hf O O O O Ta O Ta O O O O O O O O O O Pm O O Ta O O Ta O O O Pm Ta Ta", "tags": "00010101100101010011101101110001011110000001000010010101011110101100010112121211111222221212111212222222112122211212121121221211112122121122211111111111111111111111111111", "positions_angstrom": [[7.743, 0.365, 5.773], [9.655, 6.299, 8.391], [7.18, 1.645, 6.648], [8.42, 6.986, 11.136], [1.966, 5.513, 5.975], [2.408, 3.363, 9.848], [10.245, 7.582, 7.606], [2.571, 9.549, 10.537], [2.495, 0.687, 10.816], [6.762, 8.245, 5.578], [7.498, 1.3, 8.226], [0.591, 2.288, 11.277], [8.402, 5.485, 7.741], [6.257, 9.303, 12.485], [0.429, 5.288, 8.313], [7.917, 1.953, 13.139], [3.124, 0.401, 6.999], [3.268, 7.054, 7.737], [1.346, 8.139, 13.206], [5.398, 3.583, 12.548], [6.894, 6.917, 10.635], [9.973, 4.476, 6.021], [5.51, 6.241, 11.12], [4.906, 7.074, 12.366], [5.882, 6.712, 7.566], [9.963, 5.674, 13.179], [8.646, 8.472, 11.757], [7.312, 10.181, 10.297], [1.796, 0.036, 7.869], [5.55, 1.588, 6.448], [4.544, 6.226, 8.324], [1.657, 8.858, 11.725], [3.195, 3.532, 8.415], [9.385, 6.785, 9.874], [0.329, 2.95, 12.731], [9.274, 2.787, 12.985], [5.422, 0.982, 14.186], [1.057, 1.199, 8.763], [6.973, 10.341, 8.775], [4.412, 6.795, 5.439], [4.245, 4.676, 7.941], [9.366, 8.758, 5.587], [4.045, 2.17, 8.524], [5.675, 4.706, 11.401], [7.913, 9.271, 6.167], [8.308, 4.665, 6.344], [7.144, 5.593, 5.54], [2.264, 9.379, 8.914], [4.14, 2.706, 12.086], [2.872, 6.86, 6.159], [5.365, 10.351, 8.417], [4.497, 6.463, 9.887], [7.734, 9.245, 7.816], [4.096, 9.197, 10.969], [6.051, 6.814, 5.954], [1.298, 2.19, 13.836], [7.751, 3.126, 6.318], [7.637, 9.728, 11.807], [7.084, 6.742, 16.45], [2.524, 7.296, 13.922], [0.134, 7.124, 12.996], [1.903, 3.441, 7.403], [8.694, 5.777, 12.167], [0.908, 4.65, 6.88], [0.573, 4.55, 12.77], [4.795, 8.677, 12.361], [0.64, 10.018, 6.898], [0.274, 8.526, 6.407], [4.538, 0.976, 7.566], [1.646, 1.946, 10.118], [1.712, 7.989, 5.769], [8.263, 0.451, 12.629], [0.73, 5.463, 18.574], [1.971, 5.451, 22.325], [9.703, 2.015, 19.964], [9.944, 1.956, 22.118], [2.014, 3.765, 16.668], [1.972, 8.952, 22.328], [4.393, 1.967, 20.095], [4.554, 5.436, 19.995], [5.889, 1.803, 18.808], [9.756, 5.521, 19.984], [8.27, 8.922, 18.467], [3.437, 8.95, 23.725], [6.102, 0.208, 22.623], [7.217, 1.959, 22.326], [4.689, 5.457, 22.141], [6.102, 7.206, 22.623], [0.549, 3.71, 20.47], [4.732, 0.204, 24.098], [3.095, 1.94, 18.443], [7.548, 3.708, 24.142], [9.65, 8.956, 19.987], [5.834, 3.722, 20.444], [0.583, 2.069, 18.487], [7.214, 8.957, 22.328], [1.513, 0.385, 16.623], [3.437, 1.95, 23.725], [8.694, 1.956, 23.706], [9.986, 7.206, 24.072], [7.546, 0.209, 24.141], [9.943, 5.455, 22.118], [3.436, 5.451, 23.723], [4.689, 8.956, 22.142], [0.611, 7.321, 20.338], [1.903, 0.267, 18.819], [2.289, 7.2, 24.141], [8.569, 0.254, 20.215], [2.289, 3.701, 24.141], [4.733, 7.202, 24.098], [0.858, 0.201, 22.606], [8.788, 6.032, 18.23], [1.995, 7.158, 18.726], [0.857, 3.701, 22.603], [3.306, 0.25, 20.339], [2.289, 0.2, 24.146], [6.901, 3.531, 18.51], [8.694, 5.455, 23.705], [1.896, 3.76, 18.8], [3.323, 7.121, 20.247], [9.988, 3.702, 24.074], [8.518, 7.207, 20.322], [9.985, 0.206, 24.074], [4.733, 3.704, 24.099], [5.842, 7.154, 20.435], [4.69, 1.958, 22.142], [5.827, 0.06, 20.526], [2.938, 9.004, 18.65], [4.41, 8.945, 20.066], [9.743, 7.54, 16.153], [1.972, 1.95, 22.327], [7.088, 7.256, 18.737], [0.857, 7.202, 22.603], [8.693, 8.955, 23.706], [7.029, 0.045, 18.835], [7.216, 5.456, 22.326], [10.16, 2.521, 15.796], [8.558, 3.789, 19.782], [7.547, 7.205, 24.14], [6.102, 3.706, 22.624], [9.942, 8.956, 22.118], [3.303, 3.756, 20.254], [0.59, 0.204, 20.4], [8.367, 1.775, 18.24], [0.226, 9.053, 16.265], [9.404, 10.462, 16.111], [3.428, 8.323, 15.373], [5.757, 8.889, 18.543], [6.819, 0.476, 16.723], [4.496, 7.002, 15.846], [1.946, 7.925, 16.567], [9.388, 5.373, 14.642], [3.249, 5.484, 18.311], [7.651, 1.989, 14.736], [0.402, 9.103, 18.264], [5.53, 2.961, 16.695], [5.988, 5.373, 18.474], [4.29, 4.65, 15.944], [4.126, 9.999, 16.147], [3.381, 2.034, 15.307], [8.583, 1.654, 16.307], [3.955, 9.28, 13.596], [0.988, 9.256, 14.385], [5.167, 1.132, 15.94], [5.184, 4.256, 13.984], [6.739, 2.653, 12.354], [8.052, 3.945, 16.779], [3.354, 1.083, 13.165], [1.53, 2.138, 15.889], [8.581, 5.781, 16.349]]}, "notes_on_the_results": {"known_limit": "Where our DFT code holds a lanthanide's 4f shell in the core, it uses pslibrary's PAW files with an added f projector. That projector was set by agreement with VASP, so a repeat in VASP isn't wholly independent. "}, "run_times": ["melt and quench of 2 cells with the learned potential PET-MAD, 64 runs (170 atoms): 2,063 to 6,745 s each on 4 vCPUs (AMD EPYC, Intel Xeon).", "r²SCAN relaxation in our DFT code, 128 runs (170 atoms): 132 to 729 s each on 16 vCPUs (AMD EPYC, Intel Xeon).", "HSE06 single point in our DFT code, 4 runs (170 atoms): 686 to 1,830 s each on 16 vCPUs (AMD EPYC, Intel Xeon)."]}